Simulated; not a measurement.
{"formula": "MgCdInCl5", "space_group": "C2/c", "property": "electric field gradients and quadrupole couplings", "method": {"name": "r²SCAN+rVV10", "program": "dft", "known_error": "In our tests on 74 crystals, 83 quadrupole couplings of various elements lay typically 10% from the measured ones, and within 25% four times in five, though small ones can be far off."}, "notes": ["The gradients are for atoms at rest. Vzz is the tensor's principal value of largest size. A coupling is the size of eQVzz/h, for the isotope's tabulated quadrupole moment Q (Stone, IAEA, INDC(NDS)-0833, 2021). A site's number counts its element's sites in the structure's order.", "Spin–orbit coupling is left out, which can move the gradients at and beside In. In our tests it moved some heavy elements' by next to nothing, and Bi's in Bi₂Se₃ by over half.", "The remaining notes are on the crystal's structure and ground state.", "The gap of a halide in r²SCAN+rVV10 is typically 25 to 35% too narrow, by our tests."], "structure": {"cell": {"a": 8.509, "b": 11.432, "c": 9.23, "beta": 109.32}, "sites": [["Mg", "4a", 0, 0, 0], ["Cd", "4e", 0, 0.3258, 0.25], ["In", "4e", 0, 0.6677, 0.25], ["Cl", "4e", 0, 0.9271, 0.25], ["Cl", "8f", 0.1195, 0.1971, 0.0972], ["Cl", "8f", 0.2049, 0.4297, 0.4653]], "relaxed_in": "r²SCAN+rVV10", "starting_structure": "a calculated one from the Alexandria database"}, "values": {"sites": {"Mg": {"Vzz_1e21_V_per_m2": -0.67, "asymmetry": 0.52, "isotope": "25Mg", "quadrupole_coupling_size_MHz": 3.22, "highest_NQR_line_MHz": 0.922}, "Cd": {"Vzz_1e21_V_per_m2": -5.56, "asymmetry": 0.38}, "In": {"Vzz_1e21_V_per_m2": 5.11, "asymmetry": 0.15, "isotope": "115In", "quadrupole_coupling_size_MHz": 95.5, "highest_NQR_line_MHz": 15.9}, "Cl1": {"Vzz_1e21_V_per_m2": -6.83, "asymmetry": 0.8, "Vzz_axis": "at 85° to its shortest bond (to Mg)", "isotope": "35Cl", "quadrupole_coupling_size_MHz": 13.5, "highest_NQR_line_MHz": 7.43}, "Cl2": {"Vzz_1e21_V_per_m2": 8.35, "asymmetry": 0.37, "Vzz_axis": "at 16° to its shortest bond (to Cd)", "isotope": "35Cl", "quadrupole_coupling_size_MHz": 16.5, "highest_NQR_line_MHz": 8.43}, "Cl3": {"Vzz_1e21_V_per_m2": 10.6, "asymmetry": 0.36, "Vzz_axis": "towards a neighbouring Cd", "isotope": "35Cl", "quadrupole_coupling_size_MHz": 21.0, "highest_NQR_line_MHz": 10.7}}}, "ground_state": {"method": "r²SCAN+rVV10", "program": "dft", "energy_above_hull_meV_per_atom": 68, "magnetic_order": "none"}, "notes_on_the_results": {"notes": ["By Löwdin's projections, Cl1's p orbital along the axis of Vzz holds 1.97 electrons, and the two across it 1.87 each on average; Cl2's p orbital along the axis of Vzz holds 1.83 electrons, and the two across it 1.90 each on average; Cl3's p orbital along the axis of Vzz holds 1.81 electrons, and the two across it 1.93 each on average. These counts move charge from anions to cations, so they compare only between sites with like neighbours, and to about 0.03 electron. In our tests an imbalance of under 0.2 electron followed the gradient poorly."]}, "run_times": {"this_property": ["r²SCAN+rVV10 single point with electric field gradients (16 atoms, 100 k-points): 7 s on 16 vCPUs (AMD EPYC).", "r²SCAN+rVV10 single point (16 atoms, 100 k-points): 47 s on 16 vCPUs (Intel Xeon).", "Together these used 14 vCPU-minutes."]}}